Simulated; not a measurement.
{"formula": "Mg2BrCl3", "space_group": "R-3m", "property": "point defect", "of": {"defect": "Se on Br's site"}, "method": {"name": "r²SCAN+rVV10 supercell at one k-point, searched from several starting structures in PBEsol, corrected for its size, and set against HSE06's band edges", "program": "VASP 6.6.1, with our DFT code for the band edges and the permittivity, and pydefect 0.10.1 for the correction", "known_error": "Twenty-four acceptors' levels were 0.26 eV from measured ones on average, and mostly too deep; formation energies were 0.5 eV off for Schottky and Frenkel pairs, nearly all in halides, and a like calculation of neutral oxygen vacancies was 0.8 eV off."}, "notes": ["Charges from +3 to −1 were calculated, in a supercell of 48 atoms whose images lie 10.4 Å apart. There, at one mean-value k-point, away from Γ, VASP relaxed 18 defect structures with PBEsol, and then, with r²SCAN+rVV10, the best at each charge that the defect held. A relaxation stops, often at its first step in the second functional, once it is predicted to gain under 4 meV more in the first or 8 meV in the second, and that gain is counted. One that runs out of steps may have up to 50 meV left. The size correction (after Kumagai and Oba) uses a static permittivity of 3.5 to 6.3 by axis.", "The remaining notes are on the crystal's structure and ground state.", "The gap of a halide in r²SCAN+rVV10 is typically 25 to 35% too narrow, by our tests."], "values": {"host_band_gap_eV": 6.52, "stable_charges": [3, 1, 0, -1], "further_charges_may_be_stable": true, "transition_levels": [{"charges": "+3/+1", "above_valence_band_eV": 0.36, "below_conduction_band_eV": 6.16}, {"charges": "+1/0", "above_valence_band_eV": 1.3, "below_conduction_band_eV": 5.22}, {"charges": "0/-1", "above_valence_band_eV": 2.63, "below_conduction_band_eV": 3.89}], "formation_energy_with_fermi_level_at_valence_band_top_eV": {"+3": -0.41, "+2": 0.02, "+1": 0.31, "0": 1.61, "-1": 4.24}, "formation_energy_with_fermi_level_in_mid_gap_eV": 0.98, "growth_for_these_energies": {"favours_the_defect": "most", "chemical_potentials_from_elements_at_0_K_eV": {"Se": -0.07, "Br": -1.12}, "in_equilibrium_with": ["solid MgBr₂ from the Materials Project", "solid MgSe₂ from the Materials Project"]}, "unpaired_electrons": {"+3": 0, "+1": 0, "0": 1, "-1": 0}, "capture_of_a_carrier": {"charge_before": 0, "captures": "electron", "zero_phonon_line_eV": 3.89, "relaxation_energy_eV": 0.98, "mean_phonon_energy_meV": 32, "huang_rhys_factor": 30.3, "classical_barrier_to_nonradiative_capture_eV": 2.15, "emission_peak_if_radiative_eV": 2.91, "emission_width_at_300_K_eV": 0.56}}, "structure": {"cell": {"a": 7.346, "c": 18.01}, "sites": [["Mg", "3a", 0, 0, 0], ["Mg", "9e", 0.5, 0, 0], ["Br", "6c", 0, 0, 0.2459], ["Cl", "18h", 0.1657, 0.8343, 0.5921]], "relaxed_in": "r²SCAN+rVV10", "starting_structure": "a calculated one from the Alexandria database"}, "ground_state": {"method": "r²SCAN+rVV10", "program": "our DFT code", "energy_above_hull_meV_per_atom": 5, "magnetic_order": "none"}, "notes_on_the_results": {"notes": ["Aligned by the mean electrostatic potential, HSE06's valence-band top lies 0.54 eV below r²SCAN+rVV10's, and its conduction-band bottom 0.04 eV above r²SCAN+rVV10's, whose gap is 5.94 eV with the supercell's settings. Unless it is said below, a deep level stays put while those edges move, so its depth changes by that edge's shift.", "The level (+3/+1) takes more than one electron at once, but there the charge +2 lies 0.07 eV higher, so near that a negative U isn't shown.", "At a charge of −1, it has 3 Mg at 2.50 Å, where Br had 3 Mg at 2.64 Å. At a charge of 0, with one unpaired electron and 77% of the atoms' spin on one Se, it has 3 Mg at 2.60 Å, where Br had 3 Mg at 2.64 Å. At a charge of +1, it has 1 Cl at 2.25 Å and 2 Mg at 2.69 to 2.76 Å, where Br had 3 Mg at 2.64 Å (of which 1 Mg is now 3.17 Å away), and lies 0.4 Å off the site, and one Cl atom has moved 1.1 Å towards the defect's site. At a charge of +3, it has 4 Cl at 2.28 to 2.71 Å, where Br had 3 Mg at 2.64 Å (of which 3 Mg are now 3.85 to 4.69 Å away), and lies 2.0 Å off the site.", "These energies put the crystal 5 meV per atom above its competing phases of other formulas, which is within the functional's error, so it is taken as level with them, which narrows the chemical potentials' range or fixes them.", "At a charge of 0 the defect can capture an electron from the conduction-band bottom, which frees 3.89 eV. The atoms then move, by 3.1 amu^½ Å in mass-weighted distance, and give 0.98 eV to phonons, so the emission peaks at 2.91 eV. Of that relaxation, 0.31 eV is the correction for the cell's size, mostly for the ions' polarisation beyond it. The motion and its forces are only those within the cell. By the forces that set off that motion, the phonons' mean energy is 32 meV, and so the Huang–Rhys factor is 30. That makes the band 0.42 eV wide at half its height in the cold, and 0.56 eV at 300 K. The two states' parabolas cross 2.1 eV up, which is the classical barrier to capture without light. Any error in HSE06's gap passes into these energies. Stiff modes rule the phonons' mean energy, so the Huang–Rhys factor is a lower bound. In our tests in GaN, this method's emission peaks were 0.15 to 0.9 eV too low.", "Br₂ and Cl₂ are taken as no richer than at 1000 K and 1 bar, and all else is at 0 K. With the Fermi level less than 0.14 eV above the valence-band top, or less than 2.28 eV below the conduction-band bottom, its energy is below zero, so it would form until it had pushed the Fermi level back.", "The size correction reaches 2.7 eV, so the energy at a charge of +3 is less sure. The level (+3/+1) lies inside r²SCAN's own valence band, and would leave the gap if it moved with that edge to HSE06's. By this method, the last hole at a charge of +3 is bound hardly more deeply, if at all, than one that traps itself in the perfect crystal, which gains 0.65 eV with its self-interaction avoided. So it may belong or pass to the host, and that charge may not be stable. At a charge of +3 it has moved so far that it is really an interstitial beside a vacancy. Only the nearest neighbours are listed, so longer bonds may be left out. HSE06 often makes so wide a gap too narrow, by a few tenths of an eV or, in the widest, by over 2 eV, so levels may lie further from one edge or both than is given, and one just inside the true gap may be missed. The edges' error also passes into the formation energies of charged states, and of those with a shallow or localised carrier."]}, "run_times": {"this_property": ["Our DFT code, r²SCAN single point, 2 runs (12 atoms): 6 s (3×3×3 k-mesh) and 7 s (5×5×5 k-mesh) on 4 vCPUs.", "Our DFT code, r²SCAN single point with band energies, 3 runs (12 atoms): from 6 s (3×3×3 k-mesh, bands at 3 k-points) to 8 s (4×4×4 k-mesh, bands at 4 k-points) on 4 vCPUs, summing to 22 s.", "Our DFT code, HSE06 single point (12 atoms, 25 k-points): 17 s on 16 vCPUs (Intel Xeon).", "Our DFT code, r²SCAN DFPT Γ-point phonons, permittivity and Born charges with their ground state (12 atoms, 3×3×3 k-mesh, further k-points of its own for the field's response): 21 s on 16 vCPUs (Intel Xeon).", "pydefect, finite-size charge corrections, 21 runs: 1 to 3 s each on 4 vCPUs, summing to 43 s.", "Its runs, timed or not, include those on the perfect crystal, and any on an element, but not those behind its hull of competing phases."]}}